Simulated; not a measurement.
{"formula": "CH4O7P2Pu", "space_group": "P-1", "property": "relaxed structure and formation energy", "method": {"name": "r²SCAN+rVV10", "program": "dft", "known_error": "On molecular and organic crystals with hydrogen in our tests, none with a Hubbard U, it put 14 formation energies 0.1 eV per atom below their measured enthalpies, and made volumes 5% too small, on average."}, "notes": ["The values with spin–orbit coupling rest on a further run, with no atom moved and the spins started along c. All the others leave it out. With Pa to Cm we haven't tested the coupling's effect on the formation energy, which can differ much between functionals.", "The hull is built from a list of measured and predicted phases of these elements, in the same method. Most of those were relaxed by a learned potential and then loosely by DFT, which in a few left the potential's cell as it was.", "In our tests the cohesive energies of Th to Cm missed by up to 1 eV per atom.", "The density takes Pu's mass number as 244.", "The formation energy leaves out zero-point energy, which matters with so much hydrogen.", "An organic compound can lie far above the hull and still keep, since its bonds change only over high barriers.", "The groups are judged by their atoms' distances, and leave out bonds to metals.", "A label such as Pu1 counts that element's sites, in the structure's order.", "Another structure of this formula may hold other molecules, as an isomer does, and then isn't a form of the same compound.", "A partly filled 5f shell has several states in r²SCAN, and a calculation can end in one that is up to 0.1 eV per atom above the lowest, with another gap and another ranking of the magnetic orders.", "The moments on plutonium are the spins alone, without the orbital moment, which opposes the spin and is usually as large or larger. The real moments on plutonium, and their order, may be quite different, or they may vanish.", "Plutonium has no stable isotope, so this crystal is radioactive.", "r²SCAN+rVV10 can choose the wrong magnetic order, or give one to a crystal that really has none."], "caution": "Some of these results are doubtful; see the notes after them.", "values": {"formation_energy_eV_per_atom": -1.894, "energy_above_hull_meV_per_atom": 67, "cohesive_energy_eV_per_atom": 5.08, "band_gap_eV": 1.47, "gap_is_direct": true, "least_direct_gap_eV": 1.47, "density_g_per_cm3": 4.5, "volume_Å3_per_atom": 10.68, "magnetic_order": "ferromagnetic", "kind_of_order_is_decided_in_this_method": false, "net_moment_μB_per_formula_unit": 4.0, "formation_energy_with_spin_orbit_eV_per_atom": -1.905, "band_gap_with_spin_orbit_eV": 1.48, "covalent_groups_of_non_metals_per_formula_unit": {"H2O": 1, "CH2O6P2": 1}, "dimensions_of_bonding": 3, "is_polar": false, "nearest_neighbours_Å": {"H–O": 0.97, "H–C": 1.09, "P–O": 1.52, "Pu–O": 2.21}, "neighbours": {"Pu1 and Pu2": "7 O at 2.21 to 2.48 Å", "H1, H2, H6 and H8": "1 O at 0.97 to 0.98 Å, facing 1 O at 1.83 to 1.97 Å (O–H···O 158 to 167°)", "H3, H4, H5 and H7": "1 C at 1.09 to 1.10 Å", "C1 and C2": "2 H at 1.09 to 1.10 Å (107 to 108° apart) and 2 P at 1.80 Å (P–C–P 115 to 121°)", "P1, P2, P3 and P4": "3 O at 1.52 to 1.54 Å and 1 C at 1.80 Å", "O1, O2, O3, O5, O6, O7, O8, O9, O10, O11, O13 and O14": "1 P at 1.52 to 1.54 Å and 1 Pu at 2.21 to 2.35 Å", "O4 and O12": "2 H at 0.97 to 0.98 Å (109 to 110° apart) and 1 Pu at 2.43 to 2.48 Å"}, "lowest_mixture_of_other_formulas": [{"formula": "PuP3O9", "space_group": "C222_1", "share_of_atoms": 0.289, "formation_energy_eV_per_atom": -2.661, "structure_is_by_analogy": true}, {"formula": "PuPO4", "space_group": "P2_1/c", "share_of_atoms": 0.267, "formation_energy_eV_per_atom": -3.139, "structure_is_from": "the Materials Project"}, {"formula": "CH4", "space_group": "I-43m", "share_of_atoms": 0.25, "formation_energy_eV_per_atom": -0.258, "structure_is_from": "the Materials Project"}, {"formula": "H3PO4", "space_group": "P2_1/c", "share_of_atoms": 0.178, "formation_energy_eV_per_atom": -1.641, "structure_is_from": "the Materials Project"}, {"formula": "C", "share_of_atoms": 0.017}], "energy_above_that_mixture_meV_per_atom": 67}, "structure": {"cell": {"a": 8.608, "b": 8.655, "c": 9.533, "alpha": 70.78, "beta": 73.02, "gamma": 82.67}, "sites": [["Pu", "2i", 0.1752, 0.4336, 0.2176], ["Pu", "2i", 0.3041, 0.0395, 0.7884], ["H", "2i", 0.0139, 0.8146, 0.8954], ["H", "2i", 0.0623, 0.8002, 0.0482], ["H", "2i", 0.1744, 0.9227, 0.459], ["H", "2i", 0.2957, 0.7779, 0.3767], ["H", "2i", 0.3056, 0.5623, 0.5626], ["H", "2i", 0.3544, 0.7557, 0.0908], ["H", "2i", 0.4673, 0.4489, 0.6311], ["H", "2i", 0.4939, 0.6166, 0.0769], ["C", "2i", 0.1984, 0.8712, 0.3637], ["C", "2i", 0.3749, 0.5447, 0.6467], ["P", "2i", 0.0223, 0.7717, 0.3752], ["P", "2i", 0.235, 0.4567, 0.8307], ["P", "2i", 0.2753, 0.0272, 0.1846], ["P", "2i", 0.4789, 0.7287, 0.6065], ["O", "2i", 0.0296, 0.3414, 0.4596], ["O", "2i", 0.0689, 0.5427, 0.8323], ["O", "2i", 0.0719, 0.6747, 0.2593], ["O", "2i", 0.096, 0.8397, 0.936], ["O", "2i", 0.1069, 0.0968, 0.665], ["O", "2i", 0.17, 0.1836, 0.1887], ["O", "2i", 0.2308, 0.2758, 0.8427], ["O", "2i", 0.2638, 0.964, 0.0562], ["O", "2i", 0.3003, 0.4745, 0.9582], ["O", "2i", 0.3563, 0.8516, 0.6638], ["O", "2i", 0.3831, 0.3192, 0.3146], ["O", "2i", 0.3845, 0.6406, 0.1349], ["O", "2i", 0.4515, 0.2097, 0.569], ["O", "2i", 0.4525, 0.0514, 0.1723]], "relaxed_in": "r²SCAN+rVV10", "before_relaxation": {"source": "a measured one from the Crystallography Open Database", "space_group": "P-1", "cell": {"a": 8.669, "b": 8.701, "c": 9.532, "alpha": 71.4, "beta": 72.25, "gamma": 82.86}, "sites": [["Pu", "2i", 0.1805, 0.4321, 0.2188], ["Pu", "2i", 0.3035, 0.0427, 0.7888], ["H", "2i", 0.049, 0.814, 0.904], ["H", "2i", 0.057, 0.809, 0.031], ["H", "2i", 0.1626, 0.9215, 0.4496], ["H", "2i", 0.2802, 0.789, 0.3834], ["H", "2i", 0.3089, 0.5756, 0.5669], ["H", "2i", 0.392, 0.731, 0.084], ["H", "2i", 0.4503, 0.4641, 0.6247], ["H", "2i", 0.477, 0.613, 0.088], ["C", "2i", 0.1935, 0.8717, 0.3645], ["C", "2i", 0.3683, 0.5499, 0.6458], ["P", "2i", 0.0211, 0.7708, 0.3731], ["P", "2i", 0.2258, 0.4603, 0.8285], ["P", "2i", 0.2759, 0.0265, 0.1868], ["P", "2i", 0.4783, 0.7288, 0.6092], ["O", "2i", 0.0406, 0.3362, 0.4612], ["O", "2i", 0.0609, 0.5455, 0.8304], ["O", "2i", 0.0788, 0.6694, 0.2611], ["O", "2i", 0.097, 0.8424, 0.9365], ["O", "2i", 0.1055, 0.1019, 0.6739], ["O", "2i", 0.1764, 0.1832, 0.1942], ["O", "2i", 0.2252, 0.2816, 0.8384], ["O", "2i", 0.2644, 0.9706, 0.0541], ["O", "2i", 0.2872, 0.4777, 0.9584], ["O", "2i", 0.36, 0.8527, 0.6692], ["O", "2i", 0.39, 0.3252, 0.3079], ["O", "2i", 0.3916, 0.6394, 0.1284], ["O", "2i", 0.4494, 0.2098, 0.5659], ["O", "2i", 0.4525, 0.0417, 0.1777]]}}, "measured": ["Measured at 100 K: a = 8.669 Å, b = 8.701 Å, c = 9.532 Å, α = 71.40°, β = 72.25° and γ = 82.86° (Inorganic Chemistry, 2010; COD 4315264). The relaxed volume is 1.2% smaller. In the measured cell, the relaxed fractional coordinates put every atom but H within 0.12 Å of its measured place, and every H within 0.37 Å. A measured place of H is often rough, above all where it was found with X-rays, which hardly see H and put it too near the atom that it is bonded to."], "notes_on_the_results": {"notes": ["DFT reaches this structure both by itself and after a learned potential has taken the relaxation's first steps. No distortion of lower symmetry was looked for, except any that an order of spins or orbitals brings, so the crystal may be unstable against one.", "The lowest orders that were compared lie within 1 meV per magnetic atom of each other, so in this method the crystal would order only below about 10 K, if at all, unless other pairs of spins couple more strongly.", "The formation energy is relative to distorted δ-Pu (not its usual form, antiferromagnetic in r²SCAN+rVV10, unlike the real metal), H₂ molecules, graphite, black P (measured enthalpies start from red P or else from white P, which lies higher) and O₂ molecules.", "Another structure of this formula, in space group Pbca, lies 1 meV per atom below the crystal, which counts as a tie, and its volume is about 2% larger.", "One or more listed phases that could matter here are left out of all this, since they fall under Schedule 2B of the Chemical Weapons Convention, which covers precursors. So the energy above the hull may be too low.", "The relaxed crystal is itself among the listed phases, one from the Materials Project, and the Materials Project or the COD lists a sample in its space group.", "The magnetic order is undecided, since the lowest states are too close to rank with confidence.", "The gap depends on the order: in r²SCAN+rVV10 and on the same k-points, another state, with opposed spins and no net moment, has a gap that is 0.07 eV wider.", "The band gap is direct, at a point near k = (−0.17, 0.22, 0.14). Both edges of the gap belong to the majority spin. The valence bands are as high at the zone-boundary point k = (0, 0.5, 0), to within 0.01 eV. The conduction bands are as low at the zone-boundary point k = (0.5, 0, 0), to within 0.01 eV. r²SCAN puts the filled 5f levels of plutonium too high and the empty ones too low, so the real gap may be much wider than r²SCAN's, as it was by 1.5 to 2 eV in our tests of three dioxides. Here k is in the reciprocal axes of the conventional cell."]}, "run_times": {"relaxation_and_ground_state": ["The learned potential PET-OMat, first guess at the structure, which DFT may not use (60 atoms): 28 s on 4 vCPUs (AMD EPYC).", "r²SCAN+rVV10 single point, 42 runs (spin-polarised): from 89 s (120 atoms, 9 k-points, light settings) to 23 min (120 atoms, 12 k-points, light settings) on 16 vCPUs, summing to 3.7 h.", "r²SCAN+rVV10 single point, 5 runs (spin-polarised): from 13 min to 45 min (both of those: 120 atoms, 12 k-points, light settings) on 32 vCPUs, summing to 2.2 h.", "r²SCAN+rVV10 relaxation, 2 runs (60 atoms, spin-polarised): 7.3 min (12 k-points, 10 steps) and 9.9 min (18 k-points, 12 steps) on 16 vCPUs (AMD EPYC).", "r²SCAN+rVV10 single point, with its SCF unconverged, 5 runs (spin-polarised): from 8.0 min (120 atoms, 12 k-points, light settings) to 62 min (120 atoms, 48 k-points) on 16 vCPUs, summing to 2.0 h.", "r²SCAN+rVV10 single point with band energies, 2 runs (60 atoms, 96 k-points, spin-polarised): 9.2 min (bands at 79 k-points) and 13 min (bands at 44 k-points) on 16 vCPUs (AMD EPYC).", "r²SCAN+rVV10+SOC single point with band energies (60 atoms, 12 k-points, bands at 18 k-points): 12 min on 16 vCPUs (AMD EPYC).", "Together these used 175 vCPU-hours."]}}